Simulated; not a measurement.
{"series": "H on O in InGaZnO₄", "what_changes": "the dopant's concentration, and with it the shape of its ordered array", "about": "These values are gathered from the members' own records, and the series may have further members that aren't given here. A pair of members is compared in the methods that have both. The methods disagree on it if two put it in opposite orders, each by more than any stated margin, and it's otherwise too close to tell if one is within that margin. Signs are counted likewise. A percentage is null where the mean size is within the margin. Agreement between methods doesn't show that they're right.", "quantities": [{"quantity": "free electrons for each dopant, with holes negative", "methods_and_checks": ["Plane-wave PAW calculations in VASP 6.6.1 (our patched build) of ordered supercells with the undoped lattice, on r²SCAN's structures (with rVV10 in a layered host), with no spin–orbit coupling. Our own script unfolds their bands onto the host's."], "members": [{"member": "1% of the O sites (4.9×10²⁰ cm⁻³)", "note": "It takes the site O 3a, beside 1 Ga and 3 Zn.", "r²SCAN": 1.0, "TASK": 1.0, "LAK": 1.0}, {"member": "1.56% of the O sites (7.7×10²⁰ cm⁻³)", "note": "It takes the site O 3a, beside 1 Ga and 3 Zn. In r²SCAN, TASK and LAK its effect on the Fermi level is uncertain.", "r²SCAN": 1.0, "TASK": 1.0, "LAK": 1.0}, {"member": "2.78% of the O sites (1.4×10²¹ cm⁻³)", "note": "It takes the site O 3a, beside 1 Ga and 3 Zn.", "HSE06": 1.0, "r²SCAN": 1.0, "TASK": 1.0, "LAK": 1.0}, {"member": "6.25% of the O sites (3.1×10²¹ cm⁻³)", "note": "It takes the site O 3a, beside 1 Ga and 3 Zn. In HSE06, r²SCAN, TASK and LAK its effect on the Fermi level is uncertain.", "HSE06": 1.0, "r²SCAN": 1.0, "TASK": 1.0, "LAK": 1.0}], "agreement": {"margin": 0.15, "all methods": {"on_each_member's_sign": {"agree": 4, "disagree": 0}, "on_each_pair's_order": {"agree": 0, "disagree": 0, "too_close_to_tell": 6}}, "TASK against r²SCAN": {"on_each_member's_sign": {"agree": 4, "disagree": 0}, "on_each_pair's_order": {"agree": 0, "disagree": 0, "too_close_to_tell": 6}, "mean_difference": 0.0, "mean_absolute_difference_as_percent_of_the_mean_size": 0.0, "mean_absolute_difference_in_changes_between_members_as_percent_of_their_mean_size": null}, "LAK against r²SCAN": {"on_each_member's_sign": {"agree": 4, "disagree": 0}, "on_each_pair's_order": {"agree": 0, "disagree": 0, "too_close_to_tell": 6}, "mean_difference": 0.0, "mean_absolute_difference_as_percent_of_the_mean_size": 0.0, "mean_absolute_difference_in_changes_between_members_as_percent_of_their_mean_size": null}, "HSE06 against r²SCAN": {"on_each_member's_sign": {"agree": 2, "disagree": 0}, "on_each_pair's_order": {"agree": 0, "disagree": 0, "too_close_to_tell": 1}, "mean_difference": 0.0, "mean_absolute_difference_as_percent_of_the_mean_size": 0.0, "mean_absolute_difference_in_changes_between_members_as_percent_of_their_mean_size": null}}}, {"quantity": "the change in the gap between the host's band edges, at the undoped lattice, in eV", "methods_and_checks": ["Plane-wave PAW calculations in VASP 6.6.1 (our patched build) of ordered supercells with the undoped lattice, on r²SCAN's structures (with rVV10 in a layered host), with no spin–orbit coupling. Our own script unfolds their bands onto the host's. None of these functionals has the carriers' dynamical screening, which narrows a real doped crystal's gap, and only the hybrid has part of their exchange. The gap's narrowing by carriers missed our check: for Si in β-Ga₂O₃ and Zn in GaAs, HSE06 gave only about 12% of that inferred from measurements, and the meta-GGAs about 5%. For 11 isovalent dopants in tetrahedral hosts and In₂O₃, HSE06's change of gap, with the lattice free, always had the measured sign, and a median error of 0.02 eV, or 18% (15 to 34% in the meta-GGAs). It missed our check on the differences between one host's dopants. The array's shape matters. For 147 dopants in two shapes of cell, scaled to one concentration, r²SCAN's change of gap differed by a median of 0.012 eV (28% of it), and for one in ten by over 0.04 eV, or more than its own size. The edges are the host's own, at 0.33 of the way from Γ to Z and at Γ, and each is the mean of any states that the dopant splits, at one k-point of the cell. Its own states, a split-off one or another valley may lie further into the gap."], "members": [{"member": "1% of the O sites (4.9×10²⁰ cm⁻³)", "note": "It takes the site O 3a, beside 1 Ga and 3 Zn.", "r²SCAN": 0.087, "TASK": 0.054, "LAK": 0.085}, {"member": "1.56% of the O sites (7.7×10²⁰ cm⁻³)", "note": "It takes the site O 3a, beside 1 Ga and 3 Zn. In r²SCAN, TASK and LAK its effect on the Fermi level is uncertain.", "r²SCAN": 0.156, "TASK": 0.103, "LAK": 0.151}, {"member": "2.78% of the O sites (1.4×10²¹ cm⁻³)", "note": "It takes the site O 3a, beside 1 Ga and 3 Zn.", "HSE06": 0.146, "r²SCAN": 0.309, "TASK": 0.231, "LAK": 0.303}, {"member": "6.25% of the O sites (3.1×10²¹ cm⁻³)", "note": "It takes the site O 3a, beside 1 Ga and 3 Zn. In HSE06, r²SCAN, TASK and LAK its effect on the Fermi level is uncertain.", "HSE06": 0.348, "r²SCAN": 0.66, "TASK": 0.507, "LAK": 0.651}], "agreement": {"margin": 0.01, "all methods": {"on_each_member's_sign": {"agree": 4, "disagree": 0}, "on_each_pair's_order": {"agree": 6, "disagree": 0}}, "TASK against r²SCAN": {"on_each_member's_sign": {"agree": 4, "disagree": 0}, "on_each_pair's_order": {"agree": 6, "disagree": 0}, "mean_difference": -0.0793, "mean_absolute_difference_as_percent_of_the_mean_size": 26.2, "mean_absolute_difference_in_changes_between_members_as_percent_of_their_mean_size": 20.6}, "LAK against r²SCAN": {"on_each_member's_sign": {"agree": 4, "disagree": 0}, "on_each_pair's_order": {"agree": 6, "disagree": 0}, "mean_difference": -0.0055, "mean_absolute_difference_as_percent_of_the_mean_size": 1.8, "mean_absolute_difference_in_changes_between_members_as_percent_of_their_mean_size": 1.2}, "HSE06 against r²SCAN": {"on_each_member's_sign": {"agree": 2, "disagree": 0}, "on_each_pair's_order": {"agree": 1, "disagree": 0}, "mean_difference": -0.238, "mean_absolute_difference_as_percent_of_the_mean_size": 49.0, "mean_absolute_difference_in_changes_between_members_as_percent_of_their_mean_size": 42.5}}}, {"quantity": "the change in the gap once the lattice is free, in eV", "methods_and_checks": ["Plane-wave PAW calculations in VASP 6.6.1 (our patched build) of ordered supercells with the undoped lattice, on r²SCAN's structures (with rVV10 in a layered host), with no spin–orbit coupling. Our own script unfolds their bands onto the host's. None of these functionals has the carriers' dynamical screening, which narrows a real doped crystal's gap, and only the hybrid has part of their exchange. The gap's narrowing by carriers missed our check: for Si in β-Ga₂O₃ and Zn in GaAs, HSE06 gave only about 12% of that inferred from measurements, and the meta-GGAs about 5%. For 11 isovalent dopants in tetrahedral hosts and In₂O₃, HSE06's change of gap, with the lattice free, always had the measured sign, and a median error of 0.02 eV, or 18% (15 to 34% in the meta-GGAs). It missed our check on the differences between one host's dopants. The array's shape matters. For 147 dopants in two shapes of cell, scaled to one concentration, r²SCAN's change of gap differed by a median of 0.012 eV (28% of it), and for one in ten by over 0.04 eV, or more than its own size. The edges are the host's own, at 0.33 of the way from Γ to Z and at Γ, and each is the mean of any states that the dopant splits, at one k-point of the cell. Its own states, a split-off one or another valley may lie further into the gap. To that is added the undoped host's change of gap, in r²SCAN, under the strain that would free the doped cell."], "members": [{"member": "1% of the O sites (4.9×10²⁰ cm⁻³)", "note": "It takes the site O 3a, beside 1 Ga and 3 Zn.", "r²SCAN": 0.076, "TASK": 0.042, "LAK": 0.073}, {"member": "1.56% of the O sites (7.7×10²⁰ cm⁻³)", "note": "It takes the site O 3a, beside 1 Ga and 3 Zn. In r²SCAN, TASK and LAK its effect on the Fermi level is uncertain.", "r²SCAN": 0.138, "TASK": 0.085, "LAK": 0.134}, {"member": "2.78% of the O sites (1.4×10²¹ cm⁻³)", "note": "It takes the site O 3a, beside 1 Ga and 3 Zn.", "HSE06": 0.117, "r²SCAN": 0.281, "TASK": 0.202, "LAK": 0.274}, {"member": "6.25% of the O sites (3.1×10²¹ cm⁻³)", "note": "It takes the site O 3a, beside 1 Ga and 3 Zn. In HSE06, r²SCAN, TASK and LAK its effect on the Fermi level is uncertain.", "HSE06": 0.294, "r²SCAN": 0.606, "TASK": 0.453, "LAK": 0.597}], "agreement": {"margin": 0.01, "all methods": {"on_each_member's_sign": {"agree": 4, "disagree": 0}, "on_each_pair's_order": {"agree": 6, "disagree": 0}}, "TASK against r²SCAN": {"on_each_member's_sign": {"agree": 4, "disagree": 0}, "on_each_pair's_order": {"agree": 6, "disagree": 0}, "mean_difference": -0.0798, "mean_absolute_difference_as_percent_of_the_mean_size": 29.0, "mean_absolute_difference_in_changes_between_members_as_percent_of_their_mean_size": 22.1}, "LAK against r²SCAN": {"on_each_member's_sign": {"agree": 4, "disagree": 0}, "on_each_pair's_order": {"agree": 6, "disagree": 0}, "mean_difference": -0.00575, "mean_absolute_difference_as_percent_of_the_mean_size": 2.1, "mean_absolute_difference_in_changes_between_members_as_percent_of_their_mean_size": 1.2}, "HSE06 against r²SCAN": {"on_each_member's_sign": {"agree": 2, "disagree": 0}, "on_each_pair's_order": {"agree": 1, "disagree": 0}, "mean_difference": -0.238, "mean_absolute_difference_as_percent_of_the_mean_size": 53.7, "mean_absolute_difference_in_changes_between_members_as_percent_of_their_mean_size": 45.5}}}, {"quantity": "the Fermi level's depth into the conduction band, in eV", "methods_and_checks": ["Plane-wave PAW calculations in VASP 6.6.1 (our patched build) of ordered supercells with the undoped lattice, on r²SCAN's structures (with rVV10 in a layered host), with no spin–orbit coupling. Our own script unfolds their bands onto the host's. The rise of the absorption edge, or of the Fermi level over the valence edge, missed our check: for 10 donors in oxides and GaN, HSE06's was always above the measured one, by a median of 0.24 eV, or 82%, and the meta-GGAs' by 0.23 to 0.29 eV. It had the right order in 39 of the 41 pairs of one lab's samples that differ by over 0.05 eV. Between two shapes of cell, for 120 donors and acceptors in r²SCAN, the dopant's effect on the Fermi level differed by a median of 0.006 eV (2% of its depth), and for one in ten by over 0.04 eV (9%). Its effect on the mass differed by under 4% of the mass for nine in ten."], "members": [{"member": "1% of the O sites (4.9×10²⁰ cm⁻³)", "note": "It takes the site O 3a, beside 1 Ga and 3 Zn.", "r²SCAN": 0.721, "TASK": 0.661, "LAK": 0.702}, {"member": "1.56% of the O sites (7.7×10²⁰ cm⁻³)", "note": "It takes the site O 3a, beside 1 Ga and 3 Zn. In r²SCAN, TASK and LAK its effect on the Fermi level is uncertain.", "r²SCAN": 0.877, "TASK": 0.819, "LAK": 0.86}, {"member": "2.78% of the O sites (1.4×10²¹ cm⁻³)", "note": "It takes the site O 3a, beside 1 Ga and 3 Zn.", "HSE06": 1.157, "r²SCAN": 1.109, "TASK": 1.064, "LAK": 1.098}, {"member": "6.25% of the O sites (3.1×10²¹ cm⁻³)", "note": "It takes the site O 3a, beside 1 Ga and 3 Zn. In HSE06, r²SCAN, TASK and LAK its effect on the Fermi level is uncertain.", "HSE06": 1.552, "r²SCAN": 1.414, "TASK": 1.409, "LAK": 1.415}], "agreement": {"margin": 0.03, "all methods": {"on_each_member's_sign": {"agree": 4, "disagree": 0}, "on_each_pair's_order": {"agree": 6, "disagree": 0}}, "TASK against r²SCAN": {"on_each_member's_sign": {"agree": 4, "disagree": 0}, "on_each_pair's_order": {"agree": 6, "disagree": 0}, "mean_difference": -0.042, "mean_absolute_difference_as_percent_of_the_mean_size": 4.1, "mean_absolute_difference_in_changes_between_members_as_percent_of_their_mean_size": 7.7}, "LAK against r²SCAN": {"on_each_member's_sign": {"agree": 4, "disagree": 0}, "on_each_pair's_order": {"agree": 6, "disagree": 0}, "mean_difference": -0.0115, "mean_absolute_difference_as_percent_of_the_mean_size": 1.2, "mean_absolute_difference_in_changes_between_members_as_percent_of_their_mean_size": 2.9}, "HSE06 against r²SCAN": {"on_each_member's_sign": {"agree": 2, "disagree": 0}, "on_each_pair's_order": {"agree": 1, "disagree": 0}, "mean_difference": 0.093, "mean_absolute_difference_as_percent_of_the_mean_size": 7.4, "mean_absolute_difference_in_changes_between_members_as_percent_of_their_mean_size": 29.5}}}, {"quantity": "the electrons' optical mass, in free electron masses", "methods_and_checks": ["Plane-wave PAW calculations in VASP 6.6.1 (our patched build) of ordered supercells with the undoped lattice, on r²SCAN's structures (with rVV10 in a layered host), with no spin–orbit coupling. Our own script unfolds their bands onto the host's. The masses missed our check against measured plasma energies: for 10 pairs of host and dopant, HSE06's median error was 32%, and the meta-GGAs' 19 to 34%. In HSE06, Mo in In₂O₃ got no mass, and counts as a miss. P in Ge was within 1%, Sn in In₂O₃ about 10% too light, C in GaAs 45% too heavy, and Nb in SrTiO₃ 65% too light. Two labs' masses for Al in ZnO themselves differ by a factor of 1.8. Between two shapes of cell, for 120 donors and acceptors in r²SCAN, the dopant's effect on the Fermi level differed by a median of 0.006 eV (2% of its depth), and for one in ten by over 0.04 eV (9%). Its effect on the mass differed by under 4% of the mass for nine in ten."], "members": [{"member": "1% of the O sites (4.9×10²⁰ cm⁻³)", "note": "It takes the site O 3a, beside 1 Ga and 3 Zn.", "r²SCAN": 0.38, "TASK": 0.395, "LAK": 0.384}, {"member": "1.56% of the O sites (7.7×10²⁰ cm⁻³)", "note": "It takes the site O 3a, beside 1 Ga and 3 Zn. In r²SCAN, TASK and LAK its effect on the Fermi level is uncertain.", "r²SCAN": 0.429, "TASK": 0.441, "LAK": 0.433}, {"member": "2.78% of the O sites (1.4×10²¹ cm⁻³)", "note": "It takes the site O 3a, beside 1 Ga and 3 Zn.", "HSE06": 0.489, "r²SCAN": 0.516, "TASK": 0.524, "LAK": 0.515}, {"member": "6.25% of the O sites (3.1×10²¹ cm⁻³)", "note": "It takes the site O 3a, beside 1 Ga and 3 Zn. In HSE06, r²SCAN, TASK and LAK its effect on the Fermi level is uncertain.", "HSE06": 0.756, "r²SCAN": 0.831, "TASK": 0.828, "LAK": 0.818}], "agreement": {"margin": 0.06, "all methods": {"on_each_member's_sign": {"agree": 4, "disagree": 0}, "on_each_pair's_order": {"agree": 5, "disagree": 0, "too_close_to_tell": 1}}, "TASK against r²SCAN": {"on_each_member's_sign": {"agree": 4, "disagree": 0}, "on_each_pair's_order": {"agree": 5, "disagree": 0, "too_close_to_tell": 1}, "mean_difference": 0.008, "mean_absolute_difference_as_percent_of_the_mean_size": 1.8, "mean_absolute_difference_in_changes_between_members_as_percent_of_their_mean_size": 4.0}, "LAK against r²SCAN": {"on_each_member's_sign": {"agree": 4, "disagree": 0}, "on_each_pair's_order": {"agree": 5, "disagree": 0, "too_close_to_tell": 1}, "mean_difference": -0.0015, "mean_absolute_difference_as_percent_of_the_mean_size": 1.0, "mean_absolute_difference_in_changes_between_members_as_percent_of_their_mean_size": 3.9}, "HSE06 against r²SCAN": {"on_each_member's_sign": {"agree": 2, "disagree": 0}, "on_each_pair's_order": {"agree": 1, "disagree": 0}, "mean_difference": -0.051, "mean_absolute_difference_as_percent_of_the_mean_size": 7.6, "mean_absolute_difference_in_changes_between_members_as_percent_of_their_mean_size": 15.2}}}, {"quantity": "the electrons' optical mass over that of the undoped host's rigid bands with as many, less one, in %", "methods_and_checks": ["Plane-wave PAW calculations in VASP 6.6.1 (our patched build) of ordered supercells with the undoped lattice, on r²SCAN's structures (with rVV10 in a layered host), with no spin–orbit coupling. Our own script unfolds their bands onto the host's. Between two shapes of cell, for 120 donors and acceptors in r²SCAN, the dopant's effect on the Fermi level differed by a median of 0.006 eV (2% of its depth), and for one in ten by over 0.04 eV (9%). Its effect on the mass differed by under 4% of the mass for nine in ten."], "members": [{"member": "1% of the O sites (4.9×10²⁰ cm⁻³)", "note": "It takes the site O 3a, beside 1 Ga and 3 Zn.", "r²SCAN": 7.0, "TASK": 7.0, "LAK": 7.0}, {"member": "1.56% of the O sites (7.7×10²⁰ cm⁻³)", "note": "It takes the site O 3a, beside 1 Ga and 3 Zn. In r²SCAN, TASK and LAK its effect on the Fermi level is uncertain.", "r²SCAN": 10.0, "TASK": 10.0, "LAK": 10.0}, {"member": "2.78% of the O sites (1.4×10²¹ cm⁻³)", "note": "It takes the site O 3a, beside 1 Ga and 3 Zn.", "HSE06": 8.0, "r²SCAN": 11.0, "TASK": 11.0, "LAK": 11.0}, {"member": "6.25% of the O sites (3.1×10²¹ cm⁻³)", "note": "It takes the site O 3a, beside 1 Ga and 3 Zn. In HSE06, r²SCAN, TASK and LAK its effect on the Fermi level is uncertain.", "HSE06": 19.0, "r²SCAN": 27.0, "TASK": 27.0, "LAK": 27.0}], "agreement": {"margin": 8.0, "all methods": {"on_each_member's_sign": {"agree": 2, "disagree": 0, "too_close_to_tell": 2}, "on_each_pair's_order": {"agree": 3, "disagree": 0, "too_close_to_tell": 3}}, "TASK against r²SCAN": {"on_each_member's_sign": {"agree": 3, "disagree": 0, "too_close_to_tell": 1}, "on_each_pair's_order": {"agree": 3, "disagree": 0, "too_close_to_tell": 3}, "mean_difference": 0.0, "mean_absolute_difference_as_percent_of_the_mean_size": 0.0, "mean_absolute_difference_in_changes_between_members_as_percent_of_their_mean_size": 0.0}, "LAK against r²SCAN": {"on_each_member's_sign": {"agree": 3, "disagree": 0, "too_close_to_tell": 1}, "on_each_pair's_order": {"agree": 3, "disagree": 0, "too_close_to_tell": 3}, "mean_difference": 0.0, "mean_absolute_difference_as_percent_of_the_mean_size": 0.0, "mean_absolute_difference_in_changes_between_members_as_percent_of_their_mean_size": 0.0}, "HSE06 against r²SCAN": {"on_each_member's_sign": {"agree": 1, "disagree": 0, "too_close_to_tell": 1}, "on_each_pair's_order": {"agree": 1, "disagree": 0}, "mean_difference": -5.5, "mean_absolute_difference_as_percent_of_the_mean_size": 28.9, "mean_absolute_difference_in_changes_between_members_as_percent_of_their_mean_size": 31.2}}}, {"quantity": "the rise of the vertical absorption edge with electrons, at the undoped lattice, in eV", "methods_and_checks": ["Plane-wave PAW calculations in VASP 6.6.1 (our patched build) of ordered supercells with the undoped lattice, on r²SCAN's structures (with rVV10 in a layered host), with no spin–orbit coupling. Our own script unfolds their bands onto the host's. None of these functionals has the carriers' dynamical screening, which narrows a real doped crystal's gap, and only the hybrid has part of their exchange. The rise of the absorption edge, or of the Fermi level over the valence edge, missed our check: for 10 donors in oxides and GaN, HSE06's was always above the measured one, by a median of 0.24 eV, or 82%, and the meta-GGAs' by 0.23 to 0.29 eV. It had the right order in 39 of the 41 pairs of one lab's samples that differ by over 0.05 eV."], "members": [{"member": "1% of the O sites (4.9×10²⁰ cm⁻³)", "note": "It takes the site O 3a, beside 1 Ga and 3 Zn.", "r²SCAN": 0.81, "TASK": 0.717, "LAK": 0.788}, {"member": "1.56% of the O sites (7.7×10²⁰ cm⁻³)", "note": "It takes the site O 3a, beside 1 Ga and 3 Zn. In r²SCAN, TASK and LAK its effect on the Fermi level is uncertain.", "r²SCAN": 1.035, "TASK": 0.924, "LAK": 1.013}, {"member": "2.78% of the O sites (1.4×10²¹ cm⁻³)", "note": "It takes the site O 3a, beside 1 Ga and 3 Zn.", "HSE06": 1.311, "r²SCAN": 1.427, "TASK": 1.305, "LAK": 1.409}, {"member": "6.25% of the O sites (3.1×10²¹ cm⁻³)", "note": "It takes the site O 3a, beside 1 Ga and 3 Zn. In HSE06, r²SCAN, TASK and LAK its effect on the Fermi level is uncertain.", "HSE06": 1.902, "r²SCAN": 2.076, "TASK": 1.918, "LAK": 2.068}], "agreement": {"margin": 0.03, "all methods": {"on_each_member's_sign": {"agree": 4, "disagree": 0}, "on_each_pair's_order": {"agree": 6, "disagree": 0}}, "TASK against r²SCAN": {"on_each_member's_sign": {"agree": 4, "disagree": 0}, "on_each_pair's_order": {"agree": 6, "disagree": 0}, "mean_difference": -0.121, "mean_absolute_difference_as_percent_of_the_mean_size": 9.1, "mean_absolute_difference_in_changes_between_members_as_percent_of_their_mean_size": 4.9}, "LAK against r²SCAN": {"on_each_member's_sign": {"agree": 4, "disagree": 0}, "on_each_pair's_order": {"agree": 6, "disagree": 0}, "mean_difference": -0.0175, "mean_absolute_difference_as_percent_of_the_mean_size": 1.3, "mean_absolute_difference_in_changes_between_members_as_percent_of_their_mean_size": 1.1}, "HSE06 against r²SCAN": {"on_each_member's_sign": {"agree": 2, "disagree": 0}, "on_each_pair's_order": {"agree": 1, "disagree": 0}, "mean_difference": -0.145, "mean_absolute_difference_as_percent_of_the_mean_size": 8.3, "mean_absolute_difference_in_changes_between_members_as_percent_of_their_mean_size": 8.9}}}, {"quantity": "the lattice's mean linear strain over the dopants' density, in Å³", "methods_and_checks": ["r²SCAN in VASP 6.6.1 (our patched build): the stress of an ordered supercell, relaxed at the undoped lattice, over the host's stiffness. Against measured lattices, for 17 dopants in Si, Ge, diamond, GaAs, GaSb and two oxides, the median error in the strain over the dopants' density was 0.25 Å³, or 9%, with every sign right, which passed our check. In those oxides, Nb's in SrTiO₃ was 1% too large, and Sn's in In₂O₃ 37% too small. It has no layered host."], "members": [{"member": "1% of the O sites (4.9×10²⁰ cm⁻³)", "note": "It takes the site O 3a, beside 1 Ga and 3 Zn.", "r²SCAN": 1.18}, {"member": "1.56% of the O sites (7.7×10²⁰ cm⁻³)", "note": "It takes the site O 3a, beside 1 Ga and 3 Zn. In r²SCAN, TASK and LAK its effect on the Fermi level is uncertain.", "r²SCAN": 1.18}, {"member": "2.78% of the O sites (1.4×10²¹ cm⁻³)", "note": "It takes the site O 3a, beside 1 Ga and 3 Zn.", "r²SCAN": 1.08}, {"member": "6.25% of the O sites (3.1×10²¹ cm⁻³)", "note": "It takes the site O 3a, beside 1 Ga and 3 Zn. In HSE06, r²SCAN, TASK and LAK its effect on the Fermi level is uncertain.", "r²SCAN": 0.98}]}]}